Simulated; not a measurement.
{"formula": "Mn2PdPt", "space_group": "I4/mmm", "property": "magnetic moments under pressure", "method": {"name": "r²SCAN, from cells of slightly less and more volume with the shape and atoms relaxed, at 0 K", "program": "dft", "known_error": "In our tests of r²SCAN on three strongly magnetic metals, the net moment's fall with pressure was within 12% of the measured one in two of them, but three times too small in YFe₂, and in 29 crystals whose d ln m/d ln V was 1 or more, another meta-GGA found no magnetic order in half, and typically differed by a factor of two in the rest."}, "notes": ["r²SCAN can give V, Cr or Mn moments that are too large, or that the real metal lacks, and may then make it far too soft. In one test, on ten metals in which a third or more of the atoms were of those elements and had at least 1 μB, three bulk moduli were 24 to 43% below the measured ones, and the rest within 18%.", "The values leave out spin–orbit coupling.", "The remaining notes are on the crystal's structure and ground state.", "r²SCAN can give a metal moments that are too large, or that the real one lacks, and can choose the wrong order.", "r²SCAN's large moments on Mn made several metals' volumes over 5% too large in our tests."], "caution": "The crystal's structure or ground state is in some doubt; see the notes after the results.", "structure": {"cell": {"a": 4.026, "c": 7.25}, "sites": [["Mn", "4d", 0, 0.5, 0.25], ["Pd", "2a", 0, 0, 0], ["Pt", "2b", 0, 0, 0.5]], "relaxed_in": "r²SCAN", "starting_structure": "a calculated one from the Materials Project"}, "values": {"log_moment_slope_with_log_volume": 0.43, "hydrostatic_bulk_modulus_GPa": 160}, "ground_state": {"method": "r²SCAN", "program": "dft", "energy_above_hull_meV_per_atom": 0, "magnetic_order": "antiferromagnetic"}, "notes_on_the_results": {"notes": ["With 2% less and more volume (steps of 0.02 in ln V), and the shape and atoms relaxed, in the same magnetic order, the pressure changes by +3.36 and −3.04 GPa, which is a bulk modulus of 160 GPa. Each 1% of volume changes a by 0.39% and c by 0.22%.", "The integral of the spin density's size, which is 2.18 μB per atom, changes by −0.87% when squeezed and by +0.84% when stretched, so d ln m/d ln V is 0.43.", "The remaining notes are on the crystal's structure and ground state.", "The crystal's relaxation began in space group Fm-3m with 4 atoms in the primitive cell, and didn't keep that symmetry.", "Against the structure on which the magnetic orders were first compared, the lowest one's relaxation strains the crystal by up to 15.3%."]}, "run_times": {"this_property": ["r²SCAN relaxation in a fixed cell, 7 runs (8 atoms, 720 k-points, spin-polarised, 1 step): 10 to 12 s each on 16 vCPUs (AMD EPYC), summing to 78 s."]}}